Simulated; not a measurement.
{"title": "Au dissolved in Al₃Sc", "series": ["Au in intermetallic compounds, on a host atom's site", "Guests in Al₃Sc, on the Al site", "Guests in Al₃Sc, on the Sc site"], "method": "Plane-wave PAW DFT in our DFT code, in a neutral periodic cell of the ideal crystal, of fixed size, at 0 K, with no zero-point energy or spin–orbit coupling. The learned potential PET-OMat-S 1.0 proposed starting structures, and gives none of the values. r²SCAN relaxed them with quicker settings: a 2×2×2 k-mesh, a smearing of 0.2 eV, coarser grids, larger cores for a host's late metals, and plane waves that fade out around 390 eV. r²SCAN's energies are single points at those structures, on a 6×6×6 mesh (interpolated from a coarser one) with that cutoff at 450 eV and a search for lower electronic and magnetic states, and are extrapolated from a smearing of 0.1 eV to none. PBEsol, RPBE and optB86b-vdW gave single points on the coarse mesh, with spin only where r²SCAN has moments and with those structures stretched to each one's own lattice, and take r²SCAN's correction for the mesh.", "definitions": "A solution energy is that of putting one guest atom in the crystal, and is positive where that costs energy. The guest comes from face-centred cubic Au. A removed host atom goes to a reservoir at either of two limits. Each is where the host meets that pure element (face-centred cubic Al; hexagonal close-packed Sc) or, if that comes first, where the other element's vacancies cost nothing. Each method has its own limits, which are named as in r²SCAN. These are outer bounds, which ignore antisites, the host's other compounds and any that the guest would form. A relaxation volume is by how much the defect would swell a free crystal, from the cell's pressure. The strain energy is roughly what that swelling would take off the solution energy, and hasn't been taken off. A route's highest saddle includes the making of any vacancy, and so is its activation energy in equilibrium, along its easiest direction. Routes and sites that aren't listed aren't compared, and may be lower.", "known_errors": "These solution energies haven't been checked against measurements. In compounds, activation energies were on average 51% off the measured ones, and 9 of 10 were too high. That misses our mark for the values. In tests, a final mesh 1.6 times as dense moved 9 solution energies by 0.03 eV on average (0.9% of their size, and 0.06 eV at most). Cells of twice the size moved 15 solution energies by 0.05 eV on average (1.4% of their size, and 0.19 eV at most). VASP in our DFT code's place moved 9 solution energies by 0.01 eV on average (0.3% of their size, and 0.03 eV at most).", "host": {"name": "Al₃Sc", "structure": "Cu₃Au type", "space_group": "Pm-3m (221)", "r²SCAN lattice constants, Å": [4.087, 4.087, 4.087], "r²SCAN bulk modulus, GPa": 94, "supercell": "108 sites, at least 12.26 Å from their images", "formation energy, eV per atom": {"r²SCAN": -0.49, "PBEsol": -0.47, "RPBE": -0.44, "optB86b-vdW": -0.48}, "r²SCAN mean Bader charges, e": {"Al": -0.42, "Sc": 1.26}, "r²SCAN chemical potentials, in eV from the pure elements'": {"Al-rich": {"Al": 0.0, "Sc": -1.96}, "Sc-rich": {"Al": -0.65, "Sc": 0.0}}}, "sites": {"on the Al site": {"solution energy, eV": {"against pure Al": {"r²SCAN": -0.73, "PBEsol": -0.78, "RPBE": -0.71, "optB86b-vdW": -0.72}, "Al-rich": {"r²SCAN": -0.73, "PBEsol": -0.78, "RPBE": -0.71, "optB86b-vdW": -0.72}, "Sc-rich": {"r²SCAN": -1.38, "PBEsol": -1.41, "RPBE": -1.29, "optB86b-vdW": -1.36}}, "agreement": "r²SCAN, PBEsol, RPBE and optB86b-vdW put its value against pure Al from -0.78 to -0.71 eV, a spread of 10% of r²SCAN's value.", "in r²SCAN": {"guest's nearest atoms' distances, Å": {"Al": [2.85, 2.85, 2.85, 2.85, 2.85, 2.85, 2.86, 2.86], "Sc": [2.95, 2.95, 2.95, 2.95]}, "guest's Bader charge, e": -2.21, "guest's Bader volume, Å³": 28.1, "guest's moment, μB": 0.0, "relaxation volume, Å³": 0.8, "those distances in the perfect crystal, Å": {"Al": [2.89, 2.89, 2.89, 2.89, 2.89, 2.89, 2.89, 2.89], "Sc": [2.89, 2.89, 2.89, 2.89]}, "guest's distance from the site, Å": 0.0, "largest move of a host atom, Å": 0.06, "strain energy of the fixed cell, eV": 0.0, "atoms around the guest (x y z from it, Å)": "Al 0.00 2.02 2.01; Al -2.02 0.00 2.01; Al 2.03 0.00 2.01; Al 0.00 -2.03 2.01; Al -2.02 0.00 -2.01; Al 0.00 2.02 -2.01; Al 2.03 0.00 -2.01; Al 0.00 -2.03 -2.01; Sc -2.08 2.08 0.00; Sc 2.08 2.08 0.00; Sc -2.08 -2.08 0.00; Sc 2.08 -2.08 0.00"}}, "on the Sc site": {"solution energy, eV": {"against pure Sc": {"r²SCAN": 2.65, "PBEsol": 2.39, "RPBE": 2.19, "optB86b-vdW": 2.41}, "Al-rich": {"r²SCAN": 0.69, "PBEsol": 0.5, "RPBE": 0.45, "optB86b-vdW": 0.49}, "Sc-rich": {"r²SCAN": 2.65, "PBEsol": 2.39, "RPBE": 2.19, "optB86b-vdW": 2.41}}, "agreement": "r²SCAN, PBEsol, RPBE and optB86b-vdW put its value against pure Sc from 2.19 to 2.65 eV, a spread of 17% of r²SCAN's value.", "in r²SCAN": {"guest's nearest atoms' distances, Å": {"Al": [2.57, 2.57, 2.58, 2.58, 2.89, 2.9, 2.9, 2.9, 3.28, 3.28, 3.29, 3.29]}, "guest's Bader charge, e": -2.38, "guest's Bader volume, Å³": 28.7, "guest's moment, μB": 0.0, "relaxation volume, Å³": 3.0, "those distances in the perfect crystal, Å": {"Al": [2.89, 2.89, 2.89, 2.89, 2.89, 2.89, 2.89, 2.89, 2.89, 2.89, 2.89, 2.89]}, "guest's distance from the site, Å": 0.62, "largest move of a host atom, Å": 0.09, "strain energy of the fixed cell, eV": 0.0, "atoms around the guest (x y z from it, Å)": "Al 0.00 -2.12 1.46; Al 2.12 0.00 1.46; Al -2.12 0.00 1.46; Al 0.00 2.13 1.46; Al 2.00 -1.99 -0.63; Al -2.00 -1.99 -0.63; Al 2.00 2.00 -0.63; Al -2.00 2.00 -0.63; Al 0.00 -1.98 -2.62; Al 1.98 0.00 -2.62; Al -1.99 0.00 -2.62; Al 0.00 1.99 -2.62; Sc 0.00 0.00 3.49"}}}, "compared": {"Al-rich": {"lowest of these sites": {"r²SCAN": "Al site", "PBEsol": "Al site", "RPBE": "Al site", "optB86b-vdW": "Al site"}, "each route's highest saddle over the guest on its lowest site, eV": {"by Al vacancies": {"r²SCAN": 2.68, "PBEsol": 2.82, "RPBE": 2.35, "optB86b-vdW": 2.61}}}, "Sc-rich": {"lowest of these sites": {"r²SCAN": "Al site", "PBEsol": "Al site", "RPBE": "Al site", "optB86b-vdW": "Al site"}, "each route's highest saddle over the guest on its lowest site, eV": {"by Al vacancies": {"r²SCAN": 2.03, "PBEsol": 2.19, "RPBE": 1.77, "optB86b-vdW": 1.97}}}}, "run_times": ["r²SCAN relaxation of the perfect supercell, in our DFT code (108 atoms): 33 s on 16 vCPUs (AMD EPYC).", "r²SCAN single points at the full cutoff, on the fine mesh with a search for lower electronic states, and on the coarse mesh, in our DFT code, 3 runs (108 atoms): 340 to 539 s each on 16 vCPUs (AMD EPYC).", "single points in PBEsol, RPBE, optB86b-vdW, in our DFT code, 3 runs (108 atoms): 67 to 238 s each on 8 vCPUs (AMD EPYC, Intel Xeon).", "relaxations of a reference crystal or molecule in each functional, in our DFT code, 8 runs (2 to 4 atoms): 5 to 23 s each on 8 vCPUs (AMD EPYC).", "a search for single sites' forms with the learned potential PET-OMat-S 1.0, which only proposes structures, 2 runs (108 atoms): 68 to 107 s each on 4 vCPUs (AMD EPYC).", "r²SCAN relaxations of one site, in our DFT code, 2 runs (108 atoms): 54 to 92 s each on 8 vCPUs (AMD EPYC)."]}